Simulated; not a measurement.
{"formula": "Mn2FeRu", "space_group": "F-43m", "property": "relaxed structure and formation energy", "method": {"name": "r²SCAN", "program": "dft", "known_error": "On magnetic metals in our tests, it missed measured formation enthalpies by 0.08 eV per atom and volumes by 2% on average. Its competing phases and elements may have used any of our builds. Put on one zero, their energies agreed within 0.13 meV per atom in nine of ten, but about one magnetic run in fifty ended in another state."}, "notes": ["A learned potential took the relaxation's first steps, and DFT finished it. No distortion of lower symmetry was looked for, except any that an order of spins or orbitals brings, so the crystal may be unstable against one.", "The hull is built from a list of measured and predicted phases of these elements, in the same method. Most of those were relaxed by a learned potential and then loosely by DFT, which in a few left the potential's cell as it was.", "In our tests the cohesive energies of 22 transition metals missed by 0.4 eV per atom on average, and a compound carries its elements' errors in proportion.", "The states at the Fermi level are averaged over about 0.1 eV.", "A label such as Mn1 counts that element's sites, in the structure's order.", "The formation energy is relative to antiferromagnetic δ-Mn (lower in r²SCAN than its usual form), ferromagnetic bcc Fe and hcp Ru.", "Our list of phases has no other structure of this formula, so none was compared.", "r²SCAN puts the magnetic metals Cr, Fe and Co too low in energy beside many of their compounds, so one that has been made can seem unstable, most of all where that element is among its competing phases. In our tests, the formation energies of CoSb, Co₂P, Zr₂Co, HfCo₂, FeGe, FeSi and Cr₃Si lay about 0.1 to 0.2 eV per atom above measured ones, but those of Pt's alloys with Cr or Fe (CrPt₃, FePt, FePt₃ and Fe₃Pt) lay about as far below.", "r²SCAN can give a metal moments that are too large, or that the real one lacks, and can choose the wrong order.", "r²SCAN's large moments on Mn made several metals' volumes over 5% too large in our tests."], "caution": "Some of these results are doubtful; see the notes after them.", "values": {"formation_energy_eV_per_atom": 0.002, "energy_above_hull_meV_per_atom": 108, "cohesive_energy_eV_per_atom": 4.35, "band_gap_eV": 0.0, "states_at_fermi_level_per_eV_per_atom": 0.86, "unenhanced_sommerfeld_coefficient_mJ_per_K2_per_mol_of_atoms": 2.03, "density_g_per_cm3": 8.14, "volume_Å3_per_atom": 13.61, "magnetic_order": "antiferromagnetic", "kind_of_order_is_decided_in_this_method": true, "net_moment_μB_per_formula_unit": 0.0, "dimensions_of_bonding": 3, "is_polar": false, "nearest_neighbours_Å": {"Mn–Fe": 2.61, "Mn–Mn": 2.61, "Mn–Ru": 2.61}, "neighbours": {"Mn1": "4 Mn at 2.61 Å, 4 Ru at 2.61 Å and 6 Fe at 3.01 Å", "Mn2": "4 Mn at 2.61 Å, 4 Fe at 2.61 Å and 6 Ru at 3.01 Å", "Fe": "10 Mn (4 at 2.61 and 6 at 3.01 Å) and 4 Ru at 2.61 Å", "Ru": "10 Mn (4 at 2.61 and 6 at 3.01 Å) and 4 Fe at 2.61 Å"}, "lowest_mixture_of_other_formulas": [{"formula": "Mn3Ru", "space_group": "P4/mmm", "share_of_atoms": 0.5, "formation_energy_eV_per_atom": -0.151, "structure_is_from": "our own calculations"}, {"formula": "MnRu", "space_group": "Pm-3m", "share_of_atoms": 0.25, "formation_energy_eV_per_atom": -0.122, "structure_is_by_analogy": true}, {"formula": "Fe", "share_of_atoms": 0.25}], "energy_above_that_mixture_meV_per_atom": 108}, "structure": {"cell": {"a": 6.017}, "sites": [["Mn", "4a", 0, 0, 0], ["Mn", "4c", 0.25, 0.25, 0.25], ["Fe", "4b", 0.5, 0.5, 0.5], ["Ru", "4d", 0.75, 0.75, 0.75]], "relaxed_in": "r²SCAN", "before_relaxation": {"source": "a calculated one from the Alexandria database", "space_group": "I-4m2", "cell": {"a": 3.642, "c": 7.326}, "sites": [["Mn", "2a", 0, 0, 0], ["Mn", "2c", 0, 0.5, 0.25], ["Fe", "2b", 0, 0, 0.5], ["Ru", "2d", 0, 0.5, 0.75]]}}, "notes_on_the_results": {"notes": ["The crystal's relaxation moved far from the starting structure.", "The crystal's relaxation began in space group I-4m2 with 4 atoms in the primitive cell, and ended within 0.03 Å of the higher symmetry of space group F-43m.", "In its magnetic order, a distortion strains the crystal by up to 1.8% and shifts atoms by up to 0.03 Å, which is averaged out in the structure that is given."]}, "run_times": {"relaxation_and_ground_state": ["The learned potential PET-OMat, first guess at the structure, which DFT may not use (4 atoms): 10 s on 4 vCPUs (AMD EPYC).", "r²SCAN single point, 19 runs (spin-polarised): from 6 s (4 atoms, 9×9×9 k-mesh, light settings) to 28 s (8 atoms, 486 k-points, light settings) on 4 vCPUs (AMD EPYC), summing to 4.5 min.", "r²SCAN single point, 2 runs (8 atoms, spin-polarised): 17 s (840 k-points) and 31 s (2,048 k-points) on 16 vCPUs (AMD EPYC).", "r²SCAN relaxation, 3 runs (4 atoms, spin-polarised): from 28 s (9×9×9 k-mesh, 6 steps) to 31 s (800 k-points, 13 steps) on 4 vCPUs (AMD EPYC), summing to 87 s.", "r²SCAN relaxation, 8 runs (spin-polarised): from 11 s (4 atoms, 15×15×15 k-mesh, 4 steps) to 1.7 min (8 atoms, 2,048 k-points, 7 steps) on 16 vCPUs (AMD EPYC), summing to 4.0 min.", "r²SCAN single point with band energies (8 atoms, 2,048 k-points, bands at 213 k-points, spin-polarised): 37 s on 16 vCPUs (AMD EPYC).", "Together these used 1.9 vCPU-hours."]}}